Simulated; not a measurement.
{"formula": "CaNiIn2", "space_group": "Cmcm", "property": "surface energy and work function", "of": {"face": "(0 0 1)", "termination": "In, with CaNi at 1.49 Å beneath it as cut"}, "method": {"name": "r²SCAN on a slab", "program": "dft", "known_error": "In our r²SCAN tests, work functions were 0.2 eV too low on average and up to 0.7 (37 faces of 16 crystals), and five elements' mean surface energies within 21% of measurement; compounds' are untested."}, "notes": ["The slab has no spin, so any moment that Ni would take up at the face is left out.", "The surface stress is rough: in our test on one face of a metal, it went from 0.8 to 1.9 N/m with the mesh and the thickness.", "The slab is bare and stoichiometric. A learned potential (PET-OMat) chose its cut and starting positions, from which r²SCAN relaxed it. A reconstruction may have been missed, and no other thickness was tried."], "values": {"surface_energy_J_per_m2": 1.17, "work_function_eV": 4.16, "tensile_surface_stress_averaged_over_directions_N_per_m": 0.8, "outer_atoms_move_out_from_slab_middle_A": {"In": -0.05}}, "structure": {"cell": {"a": 4.315, "b": 10.465, "c": 7.549}, "sites": [["Ca", "4c", 0, 0.0599, 0.25], ["Ni", "4c", 0, 0.7817, 0.25], ["In", "8f", 0, 0.3484, 0.0528]], "relaxed_in": "r²SCAN", "starting_structure": "a calculated one from the Materials Project", "slab": {"atoms": 16, "thickness_A": 15.1, "surface_cell": {"a": 4.32, "b": 5.66, "gamma": 67.6}}}, "ground_state": {"method": "r²SCAN", "program": "dft", "energy_above_hull_meV_per_atom": 2, "magnetic_order": "none"}, "notes_on_the_results": {"notes": ["The cut breaks 17.7 Ca–In (3.29 Å), 13.3 In–In (3.09 to 3.27 Å) and 8.9 Ni–In (2.66 Å) bonds per nm², for the two new faces together."]}, "run_times": {"this_property": ["The learned potential PET-OMat, first guess at the structure, which DFT may not use (8 atoms): 8 s on 4 vCPUs (AMD EPYC).", "The learned potential PET-OMat, screening and relaxations of candidate slabs, 3 runs (at most 112 atoms): from 27 s (1 face) to 2.7 min (14 faces) on 16 vCPUs (AMD EPYC), summing to 3.7 min.", "r²SCAN relaxation in a fixed cell, 3 runs (cell with vacuum, 4 steps): from 29 s (24 atoms, 45 k-points) to 53 s (40 atoms, 20 k-points) on 16 vCPUs (AMD EPYC), summing to 1.9 min.", "r²SCAN single point, 6 runs: from 18 s (8 atoms, 1,352 k-points) to 63 s (8 atoms, 1,488 k-points) on 16 vCPUs (AMD EPYC), summing to 3.8 min.", "Together these used 2.5 vCPU-hours.", "These runs were for 3 cuts of its faces together."]}}